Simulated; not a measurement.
{"property": "capture of carriers at a defect's level", "host": "monoclinic HfO₂", "formula": "HfO2", "space_group": "P2_1/c", "defect": "C on a site of O next to S on a site of O", "symbol": "C_O–S_O", "level": "(+1/0)", "lies_on": "site 2 of O's 2 kinds (3 Hf at a mean 2.08 Å in the crystal) and site 2 of O's 2 kinds (3 Hf at a mean 2.08 Å in the crystal)", "series": ["Capture at the levels of C_O–S_O in monoclinic HfO₂", "Capture at the (+1/0) level of C_O in monoclinic HfO₂, alone and with a neighbouring defect", "Capture at the (+1/0) level of S_O in monoclinic HfO₂, alone and with a neighbouring defect"], "method": "Every value is calculated by DFT, and not measured, in our plane-wave PAW DFT code. Each is under its method's name: the screened hybrid HSE06; DD-r²SCAN, which is r²SCAN with a share of 1/ε∞ = 0.22 of unscreened exact exchange; the middle-range hybrid HISS; or plain r²SCAN, whose gap is too narrow. The cell has 144 sites, on r²SCAN's lattice, with one mean-value k-point and smooth cutoffs centred on 510 eV (HSE06 and HISS) and 540 eV (DD-r²SCAN and r²SCAN). Each charge's start came from a search of many sites, shapes and spins in r²SCAN and HSE06, on an earlier build. HSE06 relaxed those starts. To find two states that a downhill path joins, one charge's structure is then given the other charge and relaxed. Each method relaxed both states at those spins, and followed each along the line through the minima, with closed shells kept unpolarised. Lower electronic states were searched for at both minima's structures, and not at the other points. The points take a looser SCF tolerance than the default, which moved a test's energy by under 0.2 meV. Where the carrier leaves its orbital on the defect, the difference of the two curves is extended as a straight line. Levels have Kumagai and Oba's correction (Phys. Rev. B 89, 195205), and count from that method's own band edges. The ions beyond the cell are added, as a second vibration that a point charge displaces, to the relaxation energies, Huang–Rhys factors, light, barriers and cross-sections. Cross-sections follow Alkauskas, Yan and Van de Walle (Phys. Rev. B 90, 075202), on each method's anharmonic curves. All take HSE06's electron–phonon coupling with the bands within 26 meV of the edge, uncorrected for the cell's charge, and a point charge's Sommerfeld factor at HSE06's harmonic mean mass. That analysis is by our own code. There is no spin–orbit coupling, dispersion term, vibrational entropy or narrowing of the gap by vibrations.", "lab_check": {"result": "This kind missed most of the marks that were set before it was compared with measurements. Only its levels passed. The figures are HSE06's, mostly for Si, Ge and GaN, and no gate oxide or silicon nitride was checked.", "levels": "Passed in HSE06 and DD-r²SCAN, and missed in the other two. 55 of 57 were found, and missed by 0.13 eV on average (10% of the gap), and by up to 0.67. DD-r²SCAN's missed by 0.13, HISS's by 0.18 and r²SCAN's by 0.28. Differences within a host missed by 0.14 eV, which is 90% of their mean size, though those over 0.2 eV had the right sign in 93% of pairs. The only three in oxides (Ga₂O₃ and ZnO) were all about 0.4 eV too shallow (34 to 71% of their depth). HSE06's gaps of GaN and AlN are 8% too narrow, and the other hybrids' 5 to 16% too wide. Oxides' gaps may be further off.", "relaxation_energies": "Missed. 20 were too large by 0.17 eV on average (53% of the measured mean), as an offset and not a factor, and the other hybrids' were larger still. In GaN about 0.07 eV of that comes from how the measured ones are defined. Changes within a host were good to 28%, and those over 0.1 eV had the right sign in 96% of pairs. Ten phonon energies were 37% too low, largely as they leave out the ions beyond the cell.", "light": "Missed. All 16 energies were too low, by 0.45 eV on average (17%; DD-r²SCAN's missed by 12% and HISS's by 11%) and by up to 1.3 in ZnO, though changes over 0.2 eV within a host all had the right sign. Ten widths in GaN were within 11% on average, but their order was unreliable.", "cross_sections": "Missed badly. 30 of 44 got a value. The 16 that release under three times their relaxation energy were off by a median factor of 10, and by up to 10⁵. The other 14 were off by a median factor of about 6,000, and by up to 10¹⁰ or more, nearly all too low, as were all 7 at attractive centres.", "barriers": "Missed. The cross-sections' own had a value for only 11, which missed by 0.02 eV on average, or as much as their size. Of the 16 classical barriers on the curves, 8 were under 0.1 eV, and the rest were 0.12 to 2.3 eV. So a high barrier or a small cross-section here doesn't show that the real capture is slow."}, "known_error": "A random sample, of 69 levels of 25 defects, was repeated in HSE06 in a cell about twice as large, at one k-point. In gaps over 2 eV the levels moved by 0.3% of the gap on average, the relaxation energies by 1.5% of their mean and the barriers by 5% of theirs. In narrower gaps those were 1.3%, 7% and 27%, the last mostly in a few cases. Cross-sections typically moved under twofold, but at worst by over 10⁵ (in Ge). By the later, fuller set of those repeats, about one in nine distances between the minima, and one in seven Huang–Rhys factors, moved by 10% or more. Searching 26 crossings in all coordinates changed their barriers by about 20% of their mean, and lowered 5 by over 0.1 eV. In a small cell, VASP's HSE06 repeated 172 sums of the two relaxation energies to 0.3% of their mean in the wider gaps, and to 0.5% in the narrower. In one more it ended in another electronic state, and was 55% higher. A barrier that rests on an extended curve is rough. Searching 61 defects again, with three times the random moves, found a lower state at 7 of their 183 stable charges (4%).", "definitions": "Q is the mass-weighted distance along the straight line from the higher charge's minimum (x = 0) to the lower's (x = 1). A charge's relaxation energy is its energy at the other's structure above its own minimum. Its phonon energy is from the cell's curvature along Q about that minimum, and its Huang–Rhys factor counts the phonons in its relaxation. A barrier on the curves is the least classical energy at which the two states meet, with the carrier at its band's edge. Tunnelling or a crossing off the line can make a real activation energy far lower, and a repulsive centre's field adds to it. Marcus's is (released − λ)²/4λ, for the mean relaxation energy λ, where the two are within twofold. A capture is inverted if it releases more than the final charge's relaxation energy. Light's energies are vertical ones, between the level and that band's edge. They're given where they lie in the gap and both charges keep the carrier on the defect, and don't show that it glows. A width is at half height, for a Gaussian. It takes one vibration along the line for all those in the cell, and so is narrower than they would give wherever soft and stiff ones both take part. A cross-section is for direct capture by many phonons alone, into one final structure, and is the coefficient over √(3kT/m), with the density-of-states mass. It leaves out capture through excited or hydrogen-like states, other vibrations, Auger capture and light, so a real one can be far larger. The carrier is taken to be in its band, though many oxides trap holes by themselves. A host's atom between the sites, with an empty site beside it, has sometimes just swung aside by about 1 Å, with its bonds whole. A small v is a vacancy.", "notes_with_values_in_HSE06_unless_they_name_another_method": ["In this host HSE06 traps a hole with no defect, about 0.11 eV from its band's edge. So a defect binds one only by as much as its level is deeper than that.", "Some of these results are doubtful; see the notes after them."], "band_gap_eV": {"HSE06": 5.72, "DD-r²SCAN": 6.58, "HISS": 6.58, "r²SCAN": 4.59}, "level_above_valence_band_eV": {"HSE06": 3.09, "DD-r²SCAN": 3.62, "HISS": 3.75, "r²SCAN": 2.38}, "distance_between_the_minima_u½Å": {"HSE06": 2.39, "DD-r²SCAN": 2.43, "HISS": 2.44, "r²SCAN": 2.35}, "longest_move_of_an_atom_Å": {"HSE06": 0.1, "DD-r²SCAN": 0.11, "HISS": 0.11, "r²SCAN": 0.11}, "part_of_each_relaxation_energy_from_ions_beyond_the_cell_eV": 0.28, "states": [{"charge": 1, "net_spin_μB": 1, "structure_in_HSE06": "One C lies 0.34 Å from a 3-fold site of O, with 1 S at 1.72 Å, 3 Hf at 2.20 to 2.37 Å and 5 O at 2.71 to 2.85 Å. One S lies 0.97 Å from a 3-fold site of O, with 1 C at 1.72 Å, 4 Hf at 2.42 to 3.05 Å and 7 O at 2.68 to 3.10 Å. Those two atoms are 1.72 Å apart. Only an atom's twelve nearest neighbours are counted, and others may be as near as the last.", "relaxation_energy_eV": {"HSE06": 0.87, "DD-r²SCAN": 0.9, "HISS": 0.93, "r²SCAN": 0.83}, "phonon_energy_meV": {"HSE06": 29, "DD-r²SCAN": 30, "HISS": 30, "r²SCAN": 29}, "Huang_Rhys_factor": {"HSE06": 23.0, "DD-r²SCAN": 24.0, "HISS": 25.0, "r²SCAN": 22.0}}, {"charge": 0, "net_spin_μB": 0, "structure_in_HSE06": "One C lies 0.31 Å from a 3-fold site of O, with 1 S at 1.77 Å, 3 Hf at 2.13 to 2.23 Å and 1 O at 2.74 Å. One S lies 0.93 Å from a 3-fold site of O, with 1 C at 1.77 Å, 5 Hf at 2.41 to 3.14 Å and 6 O at 2.65 to 3.06 Å. Those two atoms are 1.77 Å apart. Only an atom's twelve nearest neighbours are counted, and others may be as near as the last.", "relaxation_energy_eV": {"HSE06": 0.87, "DD-r²SCAN": 0.91, "HISS": 0.93, "r²SCAN": 0.83}, "phonon_energy_meV": {"HSE06": 30, "DD-r²SCAN": 30, "HISS": 31, "r²SCAN": 29}, "Huang_Rhys_factor": {"HSE06": 23.0, "DD-r²SCAN": 24.0, "HISS": 25.0, "r²SCAN": 22.0}}], "electron_capture": {"reaction": "C_O–S_O(+1) + e⁻ → C_O–S_O(0)", "centre": "attractive", "energy_released_eV": {"HSE06": 2.63, "DD-r²SCAN": 2.96, "HISS": 2.83, "r²SCAN": 2.21}, "Marcus's_barrier_eV": {"HSE06": 0.88, "DD-r²SCAN": 1.16, "HISS": 0.96, "r²SCAN": 0.57}, "emitted_light_eV": {"HSE06": 1.76, "DD-r²SCAN": 2.05, "HISS": 1.9, "r²SCAN": 1.37}, "its_width_at_0_K_eV": {"HSE06": 0.47, "DD-r²SCAN": 0.48, "HISS": 0.49, "r²SCAN": 0.46}, "absorbed_light_that_frees_the_carrier_eV": {"HSE06": 3.5, "DD-r²SCAN": 3.86, "HISS": 3.76, "r²SCAN": 3.03}, "doubts_on_the_cross_section": "In HSE06 the capture releases over three times its relaxation energy, where one vibration gives far too little, and other routes usually take over. The coupling along the line is very weak, as it is where symmetry forbids it, so other vibrations, or a band just past the edge, may carry the capture. An attractive centre often captures much faster through its hydrogen-like states.", "direct_multiphonon_cross_section_at_300_K_cm²": {"HSE06": 1.4e-24, "DD-r²SCAN": "under 1e-24", "HISS": "under 1e-24", "r²SCAN": 6e-22}, "in_HSE06": {"coupling_eV_per_u½Å": 0.0008, "coupling_taken_at": "C_O–S_O(0)", "Sommerfeld_factor_at_300_K": 10.0, "coefficient_at_300_K_cm³_per_s": 1.3e-17, "cross_section_cm²": {"150 K": "under 1e-24", "450 K": 1.6e-23}}}, "hole_capture": {"reaction": "C_O–S_O(0) + h⁺ → C_O–S_O(+1)", "centre": "neutral", "energy_released_eV": {"HSE06": 3.09, "DD-r²SCAN": 3.62, "HISS": 3.75, "r²SCAN": 2.38}, "Marcus's_barrier_eV": {"HSE06": 1.41, "DD-r²SCAN": 2.04, "HISS": 2.11, "r²SCAN": 0.73}, "emitted_light_eV": {"HSE06": 2.22, "DD-r²SCAN": 2.72, "HISS": 2.81, "r²SCAN": 1.55}, "its_width_at_0_K_eV": {"HSE06": 0.47, "DD-r²SCAN": 0.48, "HISS": 0.49, "r²SCAN": 0.46}, "absorbed_light_that_frees_the_carrier_eV": {"HSE06": 3.96, "DD-r²SCAN": 4.53, "HISS": 4.68, "r²SCAN": 3.21}, "doubts_on_the_cross_section": "In HSE06 the capture releases over three times its relaxation energy, where one vibration gives far too little, and other routes usually take over.", "direct_multiphonon_cross_section_at_300_K_cm²": {"HSE06": "under 1e-24", "DD-r²SCAN": "under 1e-24", "HISS": "under 1e-24", "r²SCAN": 1.2e-21}, "in_HSE06": {"coupling_eV_per_u½Å": 0.015, "coupling_taken_at": "C_O–S_O(+1)", "Sommerfeld_factor_at_300_K": 1.0}}, "agreement_between_methods": {"the_level_lies": {"in the gap's upper half": "HSE06, DD-r²SCAN, HISS and r²SCAN"}, "the_lower_barrier_on_the_curves_is": {"the electron's": "HSE06, DD-r²SCAN, HISS and r²SCAN"}, "the_electron's_capture_is": {"inverted": "HSE06, DD-r²SCAN, HISS and r²SCAN"}, "the_hole's_capture_is": {"inverted": "HSE06, DD-r²SCAN, HISS and r²SCAN"}, "range_of_λ_among_the_hybrids_as_percent_of_its_mean": 7}, "atoms_in_HSE06": {"orbital_that_takes_the_carrier": "By Löwdin's projections at x = 0.5 and one k-point, which can make like atoms differ, it has 50% on C1 (mostly p), 9% on S1 (mostly p), 6% on Hf3 (mostly d), 5% on Hf1 (mostly d) and 5% on Hf5 (mostly d), and 1% on the half of the atoms that is furthest from the defect.", "bonds_and_near_distances_that_change_most_Å_from_+1_to_0": ["Hf3–C1 2.371 → 2.230", "Hf3–O7 2.127 → 2.249", "Hf5–S1 2.625 → 2.543", "Hf2–S1 3.212 → 3.138", "Hf1–C1 2.197 → 2.128", "Hf6–S1 3.049 → 3.116"], "columns": "atom | place at x = 0, in Å from the defect's middle | move to x = 1, in Å | moments at x = 0 and 1, in μB | Bader charges likewise", "nearest_atoms": ["C1 | 0.32 -0.79 0.14 | 0.05 -0.01 0.03 | 0.49 0.00 | -1.06 -1.36", "S1 | -0.32 0.79 -0.14 | -0.03 -0.01 -0.08 | 0.13 0.00 | -0.67 -0.80", "Hf1 | 2.05 0.42 -0.48 | -0.03 -0.04 0.02 | 0.03 0.00 | 2.55 2.50", "Hf2 | -1.38 -2.24 -0.04 | 0.07 0.04 -0.01 | 0.04 0.00 | 2.68 2.66", "Hf3 | 1.19 -1.73 2.13 | -0.04 0.08 -0.06 | 0.07 0.00 | 2.74 2.69", "Hf4 | -1.40 3.16 0.08 | 0.02 -0.03 0.00 | 0.01 0.00 | 2.71 2.70", "Hf5 | -0.82 0.76 -2.71 | 0.02 0.00 -0.01 | 0.05 0.00 | 2.71 2.69", "O1 | -2.00 -0.79 -1.51 | -0.02 -0.01 -0.02 | 0.01 0.00 | -1.40 -1.40", "O2 | 1.01 -0.15 -2.41 | 0.03 0.05 -0.09 | 0.03 0.00 | -1.36 -1.36", "O3 | 2.86 -0.64 1.16 | 0.06 -0.01 0.00 | 0.01 0.00 | -1.40 -1.40", "O5 | 0.02 -0.21 2.83 | -0.03 0.01 0.06 | 0.02 0.00 | -1.35 -1.35", "O6 | -0.52 -2.83 1.82 | 0.01 0.00 0.00 | 0.01 0.00 | -1.36 -1.36", "Hf6 | -1.72 0.86 2.57 | -0.01 0.01 0.01 | 0.01 0.00 | 2.77 2.77", "O7 | 1.83 -3.18 3.54 | 0.01 -0.01 0.01 | 0.01 0.00 | -1.40 -1.41"]}, "curves_in_HSE06": {"columns": "x | Q in u½Å | the cell's energy in eV above its own minimum, of C_O–S_O(+1) | of C_O–S_O(0). Brackets mark a point that the curve leaves out, as one charge's electrons are changing their state there or before it, and a dash one that wasn't obtained.", "points": ["-2.09 | -4.98 | 2.607 | 5.359", "-1.54 | -3.67 | 1.404 | 3.676", "-1.01 | -2.41 | 0.602 | 2.331", "-0.49 | -1.17 | 0.140 | 1.292", "0.00 | 0.00 | 0.000 | 0.589", "0.25 | 0.60 | 0.037 | 0.334", "0.50 | 1.19 | 0.146 | 0.149", "0.75 | 1.79 | 0.330 | 0.038", "1.00 | 2.39 | 0.587 | 0.000", "1.48 | 3.54 | 1.298 | 0.144", "1.99 | 4.74 | 2.338 | 0.607", "2.49 | 5.94 | 3.692 | 1.408", "3.00 | 7.17 | 5.414 | 2.611"]}, "host_crystal": {"primitive_cell_Å": ["5.1136 0.0000 -0.0068", "0.0000 5.1816 0.0000", "-0.8647 0.0000 5.2237"], "supercell_matrix": [[-1, 2, -1], [1, 2, 1], [2, -1, -1]], "nearest_image_Å": 12.4, "means_over_directions_in_r²SCAN": {"optical_permittivity": 4.55, "static_permittivity": 17.6, "mean_longitudinal_optical_phonon_meV": 83}, "masses_of_one_band_and_valley_in_HSE06": {"electron": {"density_of_states": 1.6, "harmonic_mean": 1.3}, "hole": {"density_of_states": 3.1, "harmonic_mean": 2.7}}}, "notes_on_the_results": {"notes_with_values_in_HSE06_unless_they_name_another_method": ["This C_O–S_O(0) lies 0.04 eV above the lowest that was found at that charge, which lies on site 1 of O's 2 kinds (4 Hf at a mean 2.20 Å in the crystal) and site 2 of O's 2 kinds (3 Hf at a mean 2.08 Å in the crystal). The level between the two charges' lowest states, which needs a change of site, is at 3.05 eV from the valence band's edge.", "When the lowest C_O–S_O(0) was given a hole, it relaxed to a state 0.65 eV above the lowest C_O–S_O(+1), which lies on site 2 of O's 2 kinds (3 Hf at a mean 2.08 Å in the crystal) and site 2 of O's 2 kinds (3 Hf at a mean 2.08 Å in the crystal)."]}, "run_times": ["HSE06 relaxation and search for lower electronic states in our DFT code, 4 runs (144 atoms): 33 to 43 s each on one H100.", "HSE06 in our DFT code: both charges' relaxations, the points of both curves, and the searches for lower electronic states (144 atoms): 233 s on one H100.", "HSE06 relaxation of the perfect supercell, and band edges in the primitive cell, in our DFT code (144 atoms): 19 s on one H200.", "HSE06 electron–phonon couplings with the band edges in our DFT code (144 atoms): 175 s on one H100.", "DD-r²SCAN in our DFT code: both charges' relaxations, the points of both curves, and the searches for lower electronic states (144 atoms): 287 s on one H100.", "DD-r²SCAN relaxation of the perfect supercell, and band edges in the primitive cell, in our DFT code (144 atoms): 17 s on one H200.", "HISS in our DFT code: both charges' relaxations, the points of both curves, and the searches for lower electronic states (144 atoms): 317 s on one H100.", "HISS relaxation of the perfect supercell, and band edges in the primitive cell, in our DFT code (144 atoms): 49 s on one H200.", "r²SCAN in our DFT code: both charges' relaxations, the points of both curves, and the searches for lower electronic states (144 atoms): 1,201 s on 32 vCPUs (Intel Xeon 6975P-C).", "r²SCAN relaxation of the perfect supercell, and band edges in the primitive cell, in our DFT code (144 atoms): 20 s on 32 vCPUs (AMD EPYC)."]}